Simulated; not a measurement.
{"formula": "Mg3Ga2Se6", "space_group": "R3", "property": "Pockels effect", "method": {"name": "r²SCAN perturbation theory for χ⁽²⁾, the Raman tensors and the Born charges, and r²SCAN+rVV10 finite displacements for the vibrations at Γ, in a clamped cell at 0 K and at low optical frequency", "program": "The DFT code, with our own scripts for combining those by Veithen, Gonze and Ghosez's formula", "known_error": "In our tests on ten bulk crystals with gaps over 1.5 eV in r²SCAN, a main entry was typically 16% from the measured one and 0.6 to 1.3 times it, but three or four times off against films of AlN and GaN, and other entries were rougher."}, "notes": ["r is in Voigt's notation, with x along a and z along c. Symmetry gives the entries that aren't listed, and all change sign in the inverted crystal.", "Each largest value is over all polarisations of the light and directions of the field. The field's sense, which isn't given, is the one that makes r positive, and its parts' signs follow that.", "A field E changes the refractive index n by −n³rE/2.", "The remaining notes are on the crystal's structure and ground state.", "The gap in r²SCAN+rVV10 is typically 20 to 30% too narrow, by our tests."], "values": {"largest_r_pm_per_V": 2.59, "largest_n3r_pm_per_V": 31.2, "largest_n3r_over_the_permittivity_along_the_field_pm_per_V": 3.88, "of_the_largest_r": {"light_polarised": "at θ = 79° from z and φ = −56° from x", "field": "at θ = 83° from z and φ = −71° from x", "electrons_part_pm_per_V": 2.32, "ions_part_pm_per_V": 0.27, "clamped_permittivity_along_the_field": 8.04, "vibrations_that_give_most": [{"frequency_cm-1": 229, "part_pm_per_V": -0.37, "kinetic_energy": "51% on Ga and 49% on Se"}, {"frequency_cm-1": 101, "part_pm_per_V": 0.33, "kinetic_energy": "61% on Se and 33% on Ga"}, {"frequency_cm-1": 73, "part_pm_per_V": 0.16, "kinetic_energy": "77% on Se and 19% on Mg"}]}, "r_pm_per_V": {"r11": -2.44, "r33": -2.06, "r51": 0.55, "r13": 0.43, "r41": 0.15, "r22": -0.12}, "electrons_parts_pm_per_V": {"r11": -2.16, "r33": -2.11, "r51": 0.55, "r13": 0.55, "r41": 0.0, "r22": 0.0}, "ions_parts_pm_per_V": {"r11": -0.28, "r33": 0.05, "r51": 0.0, "r13": -0.12, "r41": 0.15, "r22": -0.12}, "refractive_indices_for_light_polarised": {"across c": 2.293, "along c": 2.277}}, "structure": {"cell": {"a": 7.1, "c": 19.692}, "sites": [["Mg", "9b", 0.0051, 0.3132, 0], ["Ga", "3a", 0, 0, 0.1685], ["Ga", "3a", 0, 0, 0.5043], ["Se", "3a", 0, 0, 0.2913], ["Se", "3a", 0, 0, 0.628], ["Se", "3a", 0, 0, 0.9449], ["Se", "9b", 0.0167, 0.3346, 0.1316]], "relaxed_in": "r²SCAN+rVV10", "starting_structure": "a calculated one, made by putting other elements into a structure from the Materials Project or the Crystallography Open Database and relaxing it with the learned potential PET-OMat"}, "ground_state": {"method": "r²SCAN+rVV10", "program": "dft", "energy_above_hull_meV_per_atom": 55, "magnetic_order": "none"}, "notes_on_the_results": {"notes": ["The electrons' response keeps r²SCAN's own gap, which is about 1.9 eV on its k-mesh, though a mesh can miss the band edges. The cell is clamped, as above its acoustic resonances, so the part that a piezoelectric strain adds is left out.", "The product n³r is largest for about the same light and field as r.", "The ratio of n³r to the clamped permittivity along the field is largest for about the same light and field as r."]}, "run_times": {"this_property": ["r²SCAN DFPT Raman tensors and χ⁽²⁾ with their ground state (11 atoms, 4×4×4 k-mesh, 5×5×5 k-mesh for the density and further k-points of its own for the field's response): 10 min on 16 vCPUs (Intel Xeon).", "r²SCAN+rVV10 finite-difference Γ-point phonons with their ground state (11 atoms, 4×4×4 k-mesh): 58 s on 16 vCPUs (AMD EPYC).", "r²SCAN DFPT permittivity and Born charges with their ground state (11 atoms, 4×4×4 k-mesh, further k-points of its own for the field's response): 25 s on 16 vCPUs (AMD EPYC).", "Together these used 3.2 vCPU-hours."]}}